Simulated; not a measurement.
{"formula": "PdTeI2", "space_group": "P-1", "property": "electric field gradients and quadrupole couplings", "method": {"name": "r²SCAN+rVV10", "program": "dft", "known_error": "In our tests on 74 crystals, 83 quadrupole couplings of various elements lay typically 10% from the measured ones, and within 25% four times in five, though small ones can be far off."}, "notes": ["The gradients are for atoms at rest. Vzz is the tensor's principal value of largest size. A coupling is the size of eQVzz/h, for the isotope's tabulated quadrupole moment Q (Stone, IAEA, INDC(NDS)-0833, 2021). A site's number counts its element's sites in the structure's order.", "Spin–orbit coupling is left out, which can move the gradients at and beside Te and I. In our tests it moved some heavy elements' by next to nothing, and Bi's in Bi₂Se₃ by over half."], "caution": "Some of these results are doubtful; see the notes after them.", "values": {"sites": {"Pd": {"Vzz_1e21_V_per_m2": null}, "Te": {"Vzz_1e21_V_per_m2": 43.5, "asymmetry": 0.52}, "I1": {"Vzz_1e21_V_per_m2": -23.1, "asymmetry": 0.5, "Vzz_axis": "at 79° to its shortest bond (to Pd)", "isotope": "127I", "quadrupole_coupling_size_MHz": 384, "highest_NQR_line_MHz": 110}, "I2": {"Vzz_1e21_V_per_m2": 70.7, "asymmetry": 0.23, "Vzz_axis": "towards a neighbouring Te", "isotope": "127I", "quadrupole_coupling_size_MHz": 1176, "highest_NQR_line_MHz": 349}}}, "structure": {"cell": {"a": 4.151, "b": 7.009, "c": 9.319, "alpha": 68, "beta": 84.76, "gamma": 86.71}, "sites": [["Pd", "2i", 0.2443, 0.2552, 0.4865], ["Te", "2i", 0.309, 0.9912, 0.3498], ["I", "2i", 0.1869, 0.4607, 0.6883], ["I", "2i", 0.2764, 0.7934, 0.9214]], "relaxed_in": "r²SCAN+rVV10", "starting_structure": "a calculated one from the Materials Project"}, "ground_state": {"method": "r²SCAN+rVV10", "program": "dft", "energy_above_hull_meV_per_atom": 6, "magnetic_order": "none"}, "notes_on_the_results": {"notes": ["In 10²¹ V/m², Vzz comes out as −1.88 (asymmetry 0.98) at Pd. That isn't given as a value, since it's what is left of large parts that cancel, on which our codes have disagreed.", "By Löwdin's projections, I1's p orbital along the axis of Vzz holds 1.84 electrons, and the two across it 1.68 each on average; I2's p orbital along the axis of Vzz holds 1.39 electrons, and the two across it 1.89 each on average. These counts move charge from anions to cations, so they compare only between sites with like neighbours, and to about 0.03 electron. In our tests such counts followed large changes of a gradient, but not always those of about 10%.", "Where the asymmetry is near 1, Vzz's sign and axis say little.", "The remaining notes are on the crystal's structure and ground state.", "In r²SCAN+rVV10, a gap as narrow as this crystal's is often half the real one, or less."]}, "run_times": {"this_property": ["r²SCAN+rVV10 single point with electric field gradients (8 atoms, 160 k-points): 10 s on 16 vCPUs (AMD EPYC).", "r²SCAN+rVV10 single point (8 atoms, 160 k-points): 26 s on 16 vCPUs (AMD EPYC).", "Together these used 9.6 vCPU-minutes."]}}